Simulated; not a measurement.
{"formula": "MoPt", "space_group": "Pmma", "property": "shifts of the vibrations at Γ with pressure", "method": {"name": "harmonic modes at Γ, from force constants by perturbation theory in r²SCAN, in cells with 2% less and more volume, with the shape and atoms relaxed", "program": "The DFT code, with our own scripts for the modes and their slopes", "known_error": "In our only test on a metal, Sb, the slope was nearly twice the measured one, while in 14 insulators without moments, half of 62 measured slopes, all under 10 cm⁻¹ per GPa, were met within 0.4."}, "notes": ["A Grüneisen parameter is −d ln ν/d ln V, and a slope is that times the frequency over the bulk modulus, both at zero pressure and 0 K.", "In our tests, two codes' Grüneisen parameters differed by up to 0.15 for lines above 170 cm⁻¹, and mostly by up to 0.4 for those from 90 to 150, and none under 90 was compared. For a line near 90 cm⁻¹ that pressure softens fast, they were −5.9 and −4.4.", "The k-points can move a metal's low modes far: in our tests a denser mesh raised one by half in one metal, and made a large imaginary one real in another.", "The values leave out spin–orbit coupling."], "caution": "Some of these results are doubtful; see the notes after them.", "structure": {"cell": {"a": 4.476, "b": 2.729, "c": 4.952}, "sites": [["Mo", "2e", 0.25, 0, 0.1623], ["Pt", "2f", 0.25, 0.5, 0.6632]], "relaxed_in": "r²SCAN", "starting_structure": "a calculated one from the Materials Project"}, "values": {"highest_mode_slope_cm-1_per_GPa": 1.8, "highest_mode_gruneisen_parameter": 2.42, "least_gruneisen_parameter_of_modes_from_50_cm-1": 1.9, "modes": [{"frequency_cm-1": 96, "symmetry": "B3g", "allowed_in": "Raman", "gruneisen_parameter": 1.9, "slope_cm-1_per_GPa": 0.6, "kinetic_energy_and_motion": "Pt 89%"}, {"frequency_cm-1": 132, "symmetry": "B2g", "allowed_in": "Raman", "gruneisen_parameter": 2.3, "slope_cm-1_per_GPa": 1.0, "kinetic_energy_and_motion": "Pt 72%, Mo 28%"}, {"frequency_cm-1": 142, "symmetry": "Ag", "allowed_in": "Raman", "gruneisen_parameter": 1.9, "slope_cm-1_per_GPa": 0.9, "kinetic_energy_and_motion": "Pt 95%"}, {"frequency_cm-1": 146, "symmetry": "B3g", "allowed_in": "Raman", "gruneisen_parameter": 1.9, "slope_cm-1_per_GPa": 0.9, "kinetic_energy_and_motion": "Mo 89%"}, {"frequency_cm-1": 158, "symmetry": "B2u", "allowed_in": "infrared", "gruneisen_parameter": 2.3, "slope_cm-1_per_GPa": 1.3, "kinetic_energy_and_motion": "Mo 67%, Pt 33%"}, {"frequency_cm-1": 181, "symmetry": "B3u", "allowed_in": "infrared", "gruneisen_parameter": 2.5, "slope_cm-1_per_GPa": 1.5, "kinetic_energy_and_motion": "Mo 67%, Pt 33%"}, {"frequency_cm-1": 189, "symmetry": "B1u", "allowed_in": "infrared", "gruneisen_parameter": 2.75, "slope_cm-1_per_GPa": 1.8, "kinetic_energy_and_motion": "Mo 67%, Pt 33%"}, {"frequency_cm-1": 211, "symmetry": "B2g", "allowed_in": "Raman", "gruneisen_parameter": 3.06, "slope_cm-1_per_GPa": 2.2, "kinetic_energy_and_motion": "Mo 72%, Pt 28%"}, {"frequency_cm-1": 221, "symmetry": "Ag", "allowed_in": "Raman", "gruneisen_parameter": 2.42, "slope_cm-1_per_GPa": 1.8, "kinetic_energy_and_motion": "Mo 95%"}], "bulk_modulus_GPa": 295, "percent_change_of_axes_for_1_percent_of_volume": {"a": 0.31, "b": 0.33, "c": 0.36}}, "ground_state": {"method": "r²SCAN", "program": "dft", "energy_above_hull_meV_per_atom": 0, "magnetic_order": "none"}, "notes_on_the_results": {"notes": ["If it's really a metal, free electrons largely hide the infrared lines.", "A separate calculation of its harmonic spectrum, by frozen waves, found no imaginary mode at its own wavevectors."]}, "run_times": {"this_property": ["r²SCAN relaxation in a fixed cell, 8 runs (4 atoms, 3,520 k-points): from 8 s (1 step) to 14 s (3 steps) on 16 vCPUs (AMD EPYC), summing to 89 s.", "r²SCAN DFPT Γ-point phonons with their ground state, 3 runs (4 atoms, 3,300 k-points): 4.5 to 5.2 min each on 16 vCPUs (AMD EPYC), summing to 14 min.", "Together these used 4.2 vCPU-hours."]}}